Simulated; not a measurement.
{"formula": "Al4Sb3As", "space_group": "P-43m", "property": "a dopant's or impurity's charge states, levels and formation energy", "of": {"defect": "interstitial Ar"}, "series": ["Guests between the atoms in Al4Sb3As (P-43m)", "Ar between the atoms in different crystals"], "results": {"r²SCAN+rVV10": {"method": {"name": "r²SCAN+rVV10 supercell at one k-point, searched from several starting structures in PBEsol, corrected for its size, and set against HSE06's band edges, with the energies of the states that are stable or nearly so from a larger supercell of 96 atoms at four k-points", "program": "VASP 6.6.1 for the supercells and the alignment of the band edges, and our DFT code for the host's permittivities, gap in HSE06 and competing phases, with our own scripts for the search, the relaxations and the size correction", "known_error": "As it's run here, against 10 measured levels of interstitials (all in Si or Ge), this method was 0.08 eV off on average, or 7% of the gap (18% at worst), where guessing mid-gap is 27% off. Any that it didn't find in the gap (2) count as at its edge. That passed our mark. The tests of the method as it's run here weren't blind: the calculation, and our rules for which values count, were refined after results on those cases had been seen, though nothing was fitted to them. Formation energies were checked only for 8 interstitial 3d metals in Si, and were 0.43 eV (16%) from measured ones on average, and mostly too low.", "formation_energies": "They are VASP's, all lowered by 0.03 eV, which is our DFT code's difference from it on single points at a charge of 0, each with its own elements. That is because VASP's PAW files here are lighter."}, "values": {"host_band_gap_in_HSE06_eV": 1.42, "stable_charges": [0], "transition_levels": [], "formation_energy_with_fermi_level_at_valence_band_top_eV": {"+2": 3.59, "+1": 3.87, "0": 3.23}, "formation_energy_with_fermi_level_in_mid_gap_eV": 3.23, "growth_for_these_energies": {"favours_the_defect": "most", "chemical_potentials_from_elements_at_0_K_eV": {"Ar": 0.0}, "in_equilibrium_with": ["elemental Ar"]}}, "bader_charges": {"method": "Bader's partition of r²SCAN+rVV10's density in our DFT code, on VASP's structures and spins, in units of e. They are usually much smaller than formal charges.", "by_the_cell's_charge": {"0": {"guest": -0.21, "nearest_neighbours": [{"element": "Al", "count": 4, "mean_charge": 1.83, "in_the_perfect_crystal": 1.91}, {"element": "Sb", "count": 6, "mean_charge": -1.79, "in_the_perfect_crystal": -1.87}]}}}, "second_code": {"method": "Our DFT code repeated the stable states in r²SCAN+rVV10 as single points on VASP's structures and spins, with its own PAW files and its own energies of the elements. It then searched each for a lower electronic state, with the spin free and the atoms held. The structures, the band edges, any change in a larger supercell and any hydrogen-like estimate are taken from the first calculation, so those aren't checked.", "formation_energy_from_the_elements_in_mid_gap": {"VASP_eV": 3.26, "dft_eV": 3.23, "difference_as_percent": -0.9}, "search_by_charge": {"0": "It found no state more than 0.05 eV lower."}}}, "HSE06": {"method": {"name": "HSE06 supercell at one k-point, with the atoms relaxed from where r²SCAN+rVV10 left them after a search in PBEsol, and corrected for its size, with r²SCAN+rVV10's changes of energy in a larger supercell of 96 atoms at four k-points", "program": "Our DFT code, after the semilocal runs in VASP 6.6.1, with our own scripts for the search, the relaxations and the size correction", "known_error": "As it's run here, against 9 measured levels of interstitials (all in Si or Ge), this method was 0.13 eV off on average, or 12% of the gap (28% at worst), where guessing mid-gap is 26% off. Any that it didn't find in the gap (2) count as at its edge. That missed our pass mark, since it lacked over a fifth of the levels. It gave no value for 1 more. The tests of the method as it's run here weren't blind: the calculation, and our rules for which values count, were refined after results on those cases had been seen, though nothing was fitted to them."}, "values": {"host_band_gap_eV": 1.42, "stable_charges": [0], "transition_levels": []}}, "DD-RSH-CAM": {"method": {"name": "DD-RSH-CAM supercell at one k-point, with the atoms relaxed from where r²SCAN+rVV10 left them after a search in PBEsol, and corrected for its size, with r²SCAN+rVV10's changes of energy in a larger supercell of 96 atoms at four k-points", "program": "Our DFT code, after the semilocal runs in VASP 6.6.1, with our own scripts for the search, the relaxations and the size correction", "known_error": "As it's run here, against 9 measured levels of interstitials (all in Si or Ge), this method was 0.23 eV off on average, or 20% of the gap (54% at worst), and mostly too high, where guessing mid-gap is 26% off. Any that it didn't find in the gap (2) count as at its edge. That missed our pass mark, since it lacked over a fifth of the levels. It gave no value for 1 more. The tests of the method as it's run here weren't blind: the calculation, and our rules for which values count, were refined after results on those cases had been seen, though nothing was fitted to them."}, "values": {"host_band_gap_eV": 1.47, "stable_charges": [0], "transition_levels": []}}}, "agreement": "The functionals r²SCAN+rVV10, HSE06 and DD-RSH-CAM agree that this defect stays neutral, with no donor or acceptor level. These results aren't independent: the hybrids start from r²SCAN+rVV10's structures and spins, or from each other's, and try no other charge, and r²SCAN+rVV10 takes HSE06's band edges.", "formation_energy_from_the_elements_in_mid_gap": {"about": "The guest comes from its element at 0 K, and any atom that it replaces returns to its own, so no compound limits their chemical potentials. The Fermi level is in the middle of HSE06's gap, and each method has its own lowest charge there. The elements have r²SCAN's structures and magnetic orders in each method, but for weak moments and moves worth under 0.05 eV, and any change that r²SCAN found in a larger supercell is added in each. Unless it's noted otherwise, the r²SCAN and rev-vdW-DF2 values are VASP's, shifted by our DFT code's difference from it on single points in r²SCAN. The HSE06 value comes from the same code and supercells as its levels, with no dispersion forces. The rev-vdW-DF2 value comes from single points in VASP on r²SCAN's structures and spins, at each charge within 0.5 eV of the lowest in r²SCAN. HSE06's and rev-vdW-DF2's formation energies haven't been checked against measurements.", "r²SCAN+rVV10": {"program": "VASP, shifted towards our DFT code", "charge": 0, "energy_eV": 3.23}, "HSE06": {"program": "our DFT code", "charge": 0, "energy_eV": 3.47, "by_charge_with_fermi_level_at_valence_band_top_eV": {"0": 3.47}}, "rev-vdW-DF2": {"program": "VASP, shifted towards our DFT code", "charge": 0, "energy_eV": 3.05}, "agreement": {"on_the_sign": "they agree", "spread_eV": 0.42, "spread_as_percent_of_the_mean_size": 13}}, "explaining_quantities": {"about": "These are for the first supercell, and the charges that came out stable, except those whose energy is only an estimate. Each functional relaxes from the last one's structure, and stops once it's predicted to gain under 8 meV more (16 in r²SCAN, after its first step), so distances may be a few hundredths of an Å off its own minimum, or still the last one's. One k-point can split bonds that should be equal, by as much as 6% for a soft centre in a narrow gap, and so a splitting of that size doesn't show a real distortion. A guest's move off its site may be false too. Orbitals are Kohn–Sham ones at the supercell's one k-point, which misses the band edges, and count from that functional's own valence-band top with no correction for the cell's charge, so they aren't transition levels. The nearest atoms needn't all be bonded.", "host_band_edges_on_r²SCAN+rVV10's_structure_with_the_mean_potentials_aligned": {"r²SCAN+rVV10": {"valence_band_top_eV": 0.0, "conduction_band_bottom_eV": 1.13}, "HSE06": {"valence_band_top_eV": -0.26, "conduction_band_bottom_eV": 1.17}}, "host_static_permittivity_in_r²SCAN_principal_values": [11.3, 11.3, 11.3], "r²SCAN+rVV10": {"moments_and_shares": "within VASP's atomic spheres", "by_charge": {"0": {"no_atom_moved_in_this_functional": true, "nearest_atoms_Å": {"Al": [2.82, 2.82, 2.83, 2.84], "Sb": [3.11, 3.11, 3.11, 3.11, 3.12, 3.12]}, "largest_move_of_a_host_atom_Å": 0.11, "the_cell's_moment_μB": 0, "highest_filled_orbital": {"eV": -0.51, "percent_on_the_guest": 2}, "lowest_empty_orbital": {"eV": 1.6, "percent_on_the_guest": 0}}}}, "HSE06": {"moments_and_shares": "Hirshfeld's and Voronoi's, in our DFT code", "by_charge": {"0": {"no_atom_moved_in_this_functional": true, "nearest_atoms_Å": {"Al": [2.81, 2.81, 2.83, 2.83], "Sb": [3.11, 3.11, 3.11, 3.12, 3.12, 3.12]}, "largest_move_of_a_host_atom_Å": 0.11, "the_cell's_moment_μB": 0, "highest_filled_orbital": {"eV": -0.55, "percent_on_the_guest": 2}, "lowest_empty_orbital": {"eV": 1.93, "percent_on_the_guest": 1}}}}, "DD-RSH-CAM": {"moments_and_shares": "Hirshfeld's and Voronoi's, in our DFT code", "by_charge": {"0": {"no_atom_moved_in_this_functional": true, "nearest_atoms_Å": {"Al": [2.81, 2.82, 2.83, 2.83], "Sb": [3.11, 3.11, 3.11, 3.11, 3.12, 3.12]}, "largest_move_of_a_host_atom_Å": 0.11, "the_cell's_moment_μB": 0, "highest_filled_orbital": {"eV": -0.54, "percent_on_the_guest": 2}, "lowest_empty_orbital": {"eV": 1.98, "percent_on_the_guest": 1}}}}}, "structure": {"host": {"relaxed_in": "r²SCAN+rVV10", "relaxed_by": "our DFT code", "cell": {"a": 6.035}, "sites": [["Al", "4e", 0.2401, 0.2401, 0.2401], ["Sb", "3c", 0, 0.5, 0.5], ["As", "1a", 0, 0, 0]], "starting_structure": "an ordered model of a disordered alloy, made by putting other elements into a structure from the Materials Project or the Crystallography Open Database and relaxing it with the learned potential PET-OMat"}, "defect_in_r²SCAN+rVV10": {"supercell_vectors_Å": [[-6.035, -6.035, 6.035], [-6.035, 6.035, 6.035], [-6.035, 0.0, -12.07]], "the_16_nearest_atoms_from_the_guest_by_charge_Å": {"0": [["Al", 1.63, 1.63, -1.62], ["Al", -1.63, -1.63, -1.62], ["Al", -1.63, 1.63, 1.64], ["Al", 1.63, -1.63, 1.64], ["Sb", -0.01, 0.01, -3.11], ["Sb", 3.11, 0.01, 0.02], ["Sb", 0.0, -3.11, 0.01], ["Sb", 0.0, 3.11, 0.01], ["Sb", -3.12, 0.01, 0.0], ["Sb", 0.01, 0.01, 3.12], ["Al", 1.56, -1.58, -4.48], ["Al", 4.5, -1.58, -1.55], ["Al", -1.57, -1.58, 4.5], ["Al", 1.57, -4.5, -1.57], ["Al", -1.59, 1.59, -4.49], ["Al", -4.5, -1.58, 1.57]]}}}, "notes": {"on all the methods": ["Charges from +2 to −2 were calculated, in a supercell of 48 atoms whose images lie 10.5 Å apart. There, at one mean-value k-point, away from Γ, VASP relaxed 76 defect structures with PBEsol, and then, with r²SCAN+rVV10, the best at each charge that the defect held. A relaxation stops, often at its first step in the second functional, once it is predicted to gain under 4 meV more in the first or 8 meV in the second (16 after its first step), and that gain is counted. One that runs out of steps may have up to 50 meV left. The size correction (after Kumagai and Oba) uses a static permittivity of 11.3. Of the structures in PBEsol, 48 began from random places, at charges of +2 and 0, and four of these came to no usable end. An earlier best structure at each such charge was also relaxed further in PBEsol, towards a tolerance of 0.2 meV. Where PBEsol left other forms near the best there, the lowest few were relaxed in r²SCAN+rVV10 too. Last, four in PBEsol began from the best structure of a nearby charge. That stage, with its finds carried to nearby charges, lowered the first supercell's own state by 0.08 eV at +2 and 0.12 eV at +1.", "Only its likeliest places and some random ones were calculated, so a lower one may have been missed.", "A guest that takes a host atom's site, and leaves that atom between the others, can count as this defect too, but the search often misses such forms. The values aren't compared with those of the two as separate defects, which may cost less.", "Only the nearest neighbours are listed, so longer bonds may be left out.", "Every value leaves out spin–orbit coupling, which in r²SCAN+rVV10 narrows the host's gap by 0.18 eV (16%).", "The host was relaxed with its symmetry kept. On a coarser k-mesh that both codes took, VASP's gap with the supercell's PAW files differs from our DFT code's in HSE06 by +0.018 eV (+1.3%), and in DD-RSH-CAM by +0.088 eV (+6.0%). The conduction-band bottom is set by our DFT code's gap, so depths below it from VASP's cells would change by as much against VASP's own.", "DD-RSH-CAM's share of exact exchange comes from the electronic permittivity in r²SCAN, and wasn't made self-consistent. Fitted to the screening in the random-phase approximation on r²SCAN's bands, its inverse range is 1.16 Å⁻¹.", "The search can still miss a lower structure. In 91 settled defects of a random sample, twelve further random starting structures at each charge that they held lowered the least energy at some Fermi level by over 0.1 eV in 11, in r²SCAN's first supercell. The median of those falls was 0.4 eV (17% of the gap), and the largest 1.9 eV. Counting unstable charges too, 27 of 424 states fell by over 0.1 eV. This record's search had one more round than was tested there, and how often that still misses a structure wasn't measured.", "At a charge of +2 and +1, the search's last stage replaced its earlier state, for a gain of under 0.5 eV. That earlier state could still be the lower in a larger supercell or a hybrid.", "To scale any error here, 0.1 eV is 7% of this crystal's gap in HSE06. The tests and other runs of ours that the methods' notes cite mostly used earlier builds of the programs."], "on r²SCAN+rVV10": ["Aligned by the mean electrostatic potential, HSE06's valence-band top lies 0.26 eV below r²SCAN+rVV10's, and its conduction-band bottom 0.04 eV above r²SCAN+rVV10's, whose gap is 1.13 eV with the supercell's settings. Unless it is said below, a deep level stays put while those edges move, so its depth changes by that edge's shift.", "With r²SCAN+rVV10, VASP also relaxed the states that are stable or nearly so in a larger supercell, of 96 atoms whose images lie 14.8 Å apart, and corrected them likewise. That changed their energies by +0.01 eV at 0. In that cell they and the perfect crystal were last relaxed with four k-points in place of one, which by itself changed their energies by up to 0.02 eV. The results include those changes, while the structures are the first cell's. Any other charge takes the change of the nearest one that was repeated. Counting from the valence-band top, the first cell alone gave no level in the gap.", "The defect is neutral at every Fermi level, with no level in the gap. No positive state was found to be stable in the gap (though the crossing (+2/0) lies only 0.18 eV inside the valence band).", "At a charge of 0, it has 4 Al at 2.83 Å and 6 Sb at 3.11 Å.", "At a charge of +2 it or the atoms near it can rearrange, but the best such structure that was found misses being stable by 0.36 eV where it comes nearest: it has 2 Al at 2.66 to 3.16 Å and 2 Sb at 2.83 to 3.12 Å, and one Sb atom has moved 1.3 Å away from it, and two Sb have formed a bond of 2.96 Å.", "The chemical potentials rest on energies at 0 K in r²SCAN+rVV10, by our DFT code, of the elements, the host and any competing phases, each relaxed within its symmetry and searched for lower magnetic states in small cells. Those phases were picked from lists of known and predicted crystals by earlier calculations and learned potentials' estimates, so one may have been missed. Unmeasured cells that seem to be only the host with a little of the guest weren't counted."], "on HSE06": ["Our DFT code then relaxed the perfect cell and three of the defect's structures in HSE06, on the same lattice but without dispersion forces. The perfect cell's atoms moved by up to 0.01 Å, which gained 0.00 eV, and the defect's structures were given the same moves beforehand. The valence-band top and the gap of 1.42 eV are HSE06's by our DFT code for the crystal's own cell, whose atoms were relaxed likewise, but on a k-mesh and with its symmetry kept. That hardly changed the gap.", "At each structure's end our DFT code searched for a lower electronic state, with the net spin free. The atoms were held in that search, so it can miss a state that is lower only once they have moved. For the states that count it found none more than 0.03 eV lower.", "With r²SCAN+rVV10, VASP also relaxed the states that are stable or nearly so in a larger supercell, of 96 atoms whose images lie 14.8 Å apart, and corrected them likewise. That changed their energies by +0.01 eV at 0. In that cell they and the perfect crystal were last relaxed with four k-points in place of one, which by itself changed their energies by up to 0.02 eV. HSE06 wasn't run in that cell, and its energies at those charges are given the same changes. Any other charge takes the change of the nearest one that was repeated.", "The defect is neutral at every Fermi level, with no level found in the gap. No positive state was found to be stable in the gap (though the crossing (+2/0) lies only 0.22 eV inside the valence band). No negative state was found to be stable in the gap.", "Counting from the valence-band top, the study from r²SCAN+rVV10's energies, in the same gap, has no level in the gap.", "At a charge of 0, it has 4 Al at 2.82 Å and 6 Sb at 3.11 Å.", "At a charge of +2 it can rearrange, but the best such structure that was found misses being stable by 0.44 eV where it comes nearest: it has 2 Al at 2.65 to 3.16 Å and 2 Sb at 2.84 to 3.12 Å, and one Sb atom has moved 1.3 Å away from it, and two Sb have formed a bond of 2.94 Å.", "The defect's own relaxation in HSE06 gained 0.01 eV at +2, 0.01 eV at +1 and 0.00 eV at 0."], "on DD-RSH-CAM": ["Our DFT code then relaxed the perfect cell and three of the defect's structures in DD-RSH-CAM, on the same lattice but without dispersion forces. The perfect cell's atoms hardly moved. The valence-band top and the gap of 1.47 eV are DD-RSH-CAM's by our DFT code for the crystal's own cell, whose atoms were relaxed likewise, but on a k-mesh and with its symmetry kept. That hardly changed the gap. DD-RSH-CAM's share of exact exchange falls from 100% at short range to 10% at long range, which is the inverse of the crystal's electronic permittivity, and is half way between at 0.4 Å.", "At each structure's end our DFT code searched for a lower electronic state, with the net spin free. The atoms were held in that search, so it can miss a state that is lower only once they have moved. For the states that count it found none more than 0.03 eV lower.", "With r²SCAN+rVV10, VASP also relaxed the states that are stable or nearly so in a larger supercell, of 96 atoms whose images lie 14.8 Å apart, and corrected them likewise. That changed their energies by +0.01 eV at 0. In that cell they and the perfect crystal were last relaxed with four k-points in place of one, which by itself changed their energies by up to 0.02 eV. DD-RSH-CAM wasn't run in that cell, and its energies at those charges are given the same changes. Any other charge takes the change of the nearest one that was repeated.", "The defect is neutral at every Fermi level, with no level found in the gap. No positive state was found to be stable in the gap (though the crossing (+2/0) lies only 0.19 eV inside the valence band). No negative state was found to be stable in the gap.", "Counting from the valence-band top, the study from r²SCAN+rVV10's energies, in HSE06's gap of 1.4 eV, has no level in the gap.", "At a charge of 0, it has 4 Al at 2.82 Å and 6 Sb at 3.11 Å.", "At a charge of +2 it can rearrange, but the best such structure that was found misses being stable by 0.38 eV where it comes nearest: it has 2 Al at 2.65 to 3.16 Å and 2 Sb at 2.84 to 3.12 Å, and one Sb atom has moved 1.3 Å away from it, and two Sb have formed a bond of 2.94 Å.", "The defect's own relaxation in DD-RSH-CAM gained 0.01 eV at +2, 0.01 eV at +1 and 0.00 eV at 0."]}, "run_times": ["HSE06 single point, with a search for lower states, in our DFT code (48 atoms): 194 s on 8 vCPUs (Intel Xeon).", "HSE06 relaxation, with a search for lower states, in our DFT code, 4 runs (48 to 49 atoms): 167 to 510 s each on 8 vCPUs (Intel Xeon).", "HSE06 band edges of the host in our DFT code, 2 runs (8 atoms): 10 to 18 s each on 16 vCPUs (Intel Xeon).", "HSE06 relaxation of the host's own cell in our DFT code (8 atoms): 12 s on 8 vCPUs (Intel Xeon).", "DD-RSH-CAM single point, with a search for lower states, in our DFT code (48 atoms): 481 s on 8 vCPUs (Intel Xeon).", "DD-RSH-CAM relaxation, with a search for lower states, in our DFT code, 4 runs (48 to 49 atoms): 150 to 305 s each on 8 vCPUs (AMD EPYC, Intel Xeon).", "DD-RSH-CAM band edges of the host in our DFT code, 2 runs (8 atoms): 21 to 41 s each on 16 vCPUs (Intel Xeon).", "DD-RSH-CAM relaxation of the host's own cell in our DFT code (8 atoms): 22 s on 8 vCPUs (Intel Xeon).", "HSE06 single point of a reference in our DFT code (1 atoms): 5 s on 8 vCPUs (AMD EPYC).", "r²SCAN+rVV10 single point, with a search for lower states, in our DFT code, 2 runs (48 to 49 atoms): 50 to 94 s each on 8 vCPUs (Intel Xeon).", "r²SCAN+rVV10 single point of a reference in our DFT code (1 atoms): 11 s on 8 vCPUs (Intel Xeon)."]}